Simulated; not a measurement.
{"formula": "Mg3HfTi2N6", "space_group": "C2/m", "property": "band gap under pressure", "method": {"name": "r²SCAN, from cells of slightly less and more volume with the shape and atoms relaxed, at 0 K", "program": "dft", "known_error": "In our tests of r²SCAN on nine mostly stiff crystals without moments, the gap's dE/d ln V was on average 1.0 eV from the measured one and its dE/dP 7 meV per GPa, though a soft crystal's error per GPa can be many times that."}, "notes": ["The slopes leave out spin–orbit coupling, which can change them."], "caution": "Some of these results are doubtful; see the notes after them.", "values": {"gap_slope_with_pressure_meV_per_GPa": -5.5, "gap_slope_with_log_volume_eV": 1.14, "least_direct_gap_slope_with_log_volume_eV": 0.77, "hydrostatic_bulk_modulus_GPa": 208}, "structure": {"cell": {"a": 5.317, "b": 9.214, "c": 5.332, "beta": 109.37}, "sites": [["Mg", "2a", 0, 0, 0], ["Mg", "4g", 0, 0.3308, 0], ["Hf", "2d", 0, 0.5, 0.5], ["Ti", "4h", 0, 0.1667, 0.5], ["N", "4i", 0.2351, 0, 0.7334], ["N", "8j", 0.2484, 0.3287, 0.7314]], "relaxed_in": "r²SCAN", "starting_structure": "a calculated one from the Alexandria database"}, "ground_state": {"method": "r²SCAN", "program": "dft", "energy_above_hull_meV_per_atom": 21, "band_gap_eV": 0.86, "band_gap_with_spin_orbit_eV": 0.84, "magnetic_order": "none"}, "notes_on_the_results": {"notes": ["With 2% less and more volume (steps of 0.02 in ln V), and the shape and atoms relaxed, the pressure changes by +4.34 and −3.99 GPa, which is a bulk modulus of 208 GPa. Each 1% of volume changes a by 0.30%, b by 0.31% and c by 0.37%, and the angles too.", "The r²SCAN gap changes by −24 meV when squeezed and by +22 meV when stretched, so dE/d ln V is 1.14 eV and dE/dP is −5.5 meV per GPa.", "The least direct gap changes by −17 meV when squeezed and by +14 meV when stretched, so its dE/d ln V is 0.77 eV and its dE/dP is −3.7 meV per GPa.", "A slope of under 1 eV in the volume is within the method's error, so even its sign is unsure.", "The remaining notes are on the crystal's structure and ground state.", "At its size, the gap in r²SCAN is typically 20 to 40% too narrow, by our tests, and can be under half the real one."]}, "run_times": {"this_property": ["r²SCAN relaxation in a fixed cell, 7 runs (12 atoms, 288 k-points): from 9 s (1 step) to 33 s (4 steps) on 16 vCPUs (AMD EPYC), summing to 2.1 min.", "r²SCAN single point with band energies, 3 runs (12 atoms, 192 k-points): from 14 s to 23 s (both of those: bands at 68 k-points) on 4 vCPUs (AMD EPYC), summing to 54 s.", "Together these used 38 vCPU-minutes."]}}